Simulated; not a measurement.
{"material": "amorphous SiO₂/largely crystalline HfO₂ with an oxide layer of 50% Ag and 50% Y, at 10.9×10¹⁴ cations/cm²", "family": "thinner and thicker dipole layers between amorphous silica and largely crystalline hafnia", "design": {"dopant": "Ag", "codopant": "Y", "share": 50, "cations": 12}, "added_cations_1e14_per_cm2": {"Ag": 5.44, "Y": 5.44}, "method": "Learned potentials made this structure. NEP89 quenched the two films, and PET-MAD relaxed them, and then, with every mass set to 25 u, melted the middle of the stack at 5000 K, held it at 3200 K for 4.5 ps, cooled it to 1400 K in 9 ps and then to 100 K, and relaxed it. r²SCAN at 500 eV (PAW, Γ point, dipole correction) then relaxed it for up to 12 steps, towards 0.12 eV/Å. Atoms tagged 0 stayed where the potentials put them, and those tagged 2 moved as one body. The undoped stacks' and crystalline oxides' values were calculated beforehand in the DFT code, with the same PAW files. A threshold shift is the vacuum step of a blank, which is the same stack with a layer of HfO₂, less this stack's. The blank's layer has as many cations as this one. What HSE06 adds to the blank is taken from a blank with eight. No cell was tested for whether bonds still join the silica to the hafnia.", "check_against_measurements": "At this dose the method failed its check. With La, Al and Y, mean shifts from the blank were 0.37 V off, where predicting no shift gives 0.29, though the three came out in the measured order. From the stack with no layer, which wasn't the check's zero, they were 0.20 V off. The measured values were interpolated or scaled from other doses, and the other elements and quantities are unchecked at this one. No measured shift was compared for Ag. Measured with Y alone, in other stacks: −0.14 V for 0.1 nm of its oxide, and −0.22 V for 0.7 nm (Zheng et al., IEEE Transactions on Electron Devices, 2022).", "limits": "There is no silicon channel, gate metal or fixed charge, and the layer was put at the interface by hand. The potentials have no explicit long-range electrostatics. PET-MAD's energies favour large dipoles more than r²SCAN's do, so it probably exaggerates differences between layers. The slab's free faces can set its gap. The melt's height is fixed by an assumed volume for each oxide, which the added thickness mostly repeats.", "note": "This is one small glass. Its step scatters from glass to glass by 0.6 to 1.2 V, depending on the layer, so only the mean of many is a prediction. A state's shares are as the DFT code divides it among the atoms, and another division would give other shares.", "zero_of_the_shifts": "The blank only adds HfO₂ to HfO₂, which should shift nothing, yet its vacuum step lies 0.41 ± 0.05 V from that of the stack with no layer, for an unknown cause. So the zero of these shifts is unsure by about that much, and those from the blank were mostly more negative than the measured ones.", "threshold_shift_of_all_cells_V": {"mean": -1.019, "standard_error": 0.088, "cells": 117, "mean_from_the_stack_with_no_layer": -0.579}, "r2SCAN": {"vacuum_step_hafnia_less_silica_eV": -0.785, "slab_gap_eV": 1.198, "highest_filled_state_shares": {"O": 0.58, "Si": 0.01, "Hf": 0.0, "Y": 0.03, "Ag": 0.38}, "lowest_empty_state_shares": {"O": 0.32, "Si": 0.01, "Hf": 0.02, "Y": 0.02, "Ag": 0.64}, "threshold_shift_V": -0.991, "largest_force_left_eV_per_angstrom": 0.489, "dopants": {"Ag": {"effective_coordination_number": 2.98, "oxygen_bond_angstrom": 2.34, "share_of_its_oxygens_on_Si": 0.59, "share_of_its_oxygens_on_Hf": 0.35}, "Y": {"effective_coordination_number": 5.18, "oxygen_bond_angstrom": 2.246, "share_of_its_oxygens_on_Si": 0.38, "share_of_its_oxygens_on_Hf": 0.48}}, "Si_O_Si_bridges": 45, "oxygens_on_one_Si": 7, "O_O_bonds": 0}, "structure_from_the_learned_potentials": {"cell_angstrom": [10.5, 10.5, 30.0], "elements": "O Si O Si O O O O O O Si O Si O O O O Si O Si O O O Si O O Si O O O O Si Si Si O O Si O Si O O O O O O O Si Si Si O Si O Si Si O Si O O O O Si O Si Si O O O O O O Si O O Hf O O O O O O O Hf O O Hf O O Hf Hf Hf Hf O O O O O Hf O O O O O Hf O Hf Hf Hf O Hf O Hf Hf O O O Hf O Hf Hf O O O O Hf O O O O O O Hf O O Hf O O Hf O O Hf Hf O O O Y Y O O O Y O Ag O Ag O Y Ag O O O Y Ag Y O Ag O Ag O", "tags": "100011000101101101011011100110011111000111001110001001111000010000000100112112122211122211122211212112212121122112112112212212222112221121122211111111111111111111111111", "positions_angstrom": [[1.063, 3.27, 10.335], [8.499, 0.38, 6.462], [6.005, 5.307, 8.054], [9.253, 5.872, 6.997], [4.859, 5.171, 12.464], [6.952, 3.378, 9.857], [2.183, 1.842, 8.242], [8.112, 10.235, 7.905], [0.698, 2.908, 6.322], [6.932, 8.68, 9.212], [9.8, 2.844, 7.169], [3.058, 5.283, 19.229], [0.975, 1.998, 9.384], [5.594, 0.103, 7.435], [0.111, 4.308, 13.604], [6.158, 2.335, 12.107], [1.512, 9.627, 7.911], [4.528, 9.556, 13.565], [10.091, 1.973, 8.506], [8.35, 7.767, 9.462], [4.449, 4.374, 9.948], [7.318, 10.379, 5.45], [6.437, 0.807, 9.884], [3.713, 4.996, 11.387], [3.243, 9.51, 14.562], [7.854, 5.862, 6.164], [1.434, 7.113, 6.147], [0.251, 2.228, 12.47], [2.964, 8.716, 9.77], [1.994, 0.681, 5.882], [9.397, 4.352, 7.535], [10.229, 8.651, 11.631], [10.09, 1.069, 11.57], [0.674, 3.865, 11.988], [9.984, 10.101, 12.341], [3.867, 9.072, 12.104], [5.011, 2.874, 6.247], [5.503, 6.865, 5.946], [4.252, 7.87, 5.954], [7.937, 6.616, 10.562], [1.313, 8.262, 11.731], [0.639, 0.716, 10.359], [9.069, 6.907, 8.26], [4.816, 9.271, 5.238], [9.535, 8.661, 10.153], [2.315, 4.428, 12.054], [8.885, 5.961, 11.773], [2.5, 8.381, 8.303], [2.096, 2.129, 6.638], [8.59, 2.023, 6.439], [2.866, 8.146, 11.272], [5.71, 4.23, 5.666], [5.738, 3.947, 8.93], [5.659, 2.102, 13.686], [7.037, 2.452, 14.551], [7.06, 2.038, 10.815], [10.08, 5.006, 11.266], [1.685, 7.072, 7.767], [0.053, 6.23, 6.029], [9.991, 10.393, 6.156], [1.025, 9.971, 6.381], [7.921, 5.337, 12.88], [6.66, 10.376, 8.617], [6.28, 5.552, 6.453], [3.852, 8.416, 7.421], [5.303, 1.534, 5.365], [3.381, 3.003, 6.213], [5.571, 2.79, 7.791], [1.128, 8.597, 5.552], [8.585, 1.576, 11.142], [5.718, 0.02, 5.812], [2.946, 6.941, 5.462], [1.376, 2.488, 20.922], [8.274, 9.216, 19.568], [6.539, 9.123, 22.942], [8.327, 5.25, 20.975], [9.78, 0.106, 19.028], [6.537, 3.876, 22.943], [4.7, 7.722, 20.514], [8.29, 3.55, 24.754], [8.289, 8.802, 24.755], [4.787, 4.99, 23.236], [1.593, 7.793, 17.615], [1.205, 10.483, 20.925], [10.086, 1.397, 20.649], [10.038, 9.124, 22.938], [1.296, 1.108, 24.701], [8.288, 10.239, 23.228], [1.411, 3.915, 19.447], [3.052, 1.204, 20.579], [8.361, 3.938, 19.228], [10.041, 1.15, 22.747], [4.79, 1.108, 24.701], [3.035, 3.877, 22.944], [8.282, 2.519, 20.76], [10.154, 2.821, 19.15], [4.79, 10.238, 23.229], [4.826, 10.459, 21.058], [1.286, 3.548, 24.762], [9.825, 8.045, 18.936], [4.644, 8.166, 17.525], [6.538, 6.4, 22.752], [3.038, 7.654, 24.333], [10.188, 5.353, 19.091], [3.038, 2.401, 24.329], [4.764, 3.935, 19.344], [10.039, 2.404, 24.329], [7.388, 5.868, 15.504], [1.083, 9.366, 18.796], [1.284, 8.801, 24.756], [1.288, 4.989, 23.236], [10.105, 6.711, 20.6], [6.591, 10.471, 19.08], [3.041, 1.154, 22.741], [8.274, 0.008, 21.139], [3.011, 6.587, 20.706], [4.784, 3.548, 24.757], [6.616, 6.579, 20.626], [4.949, 9.214, 19.192], [10.041, 3.873, 22.942], [8.281, 1.111, 24.699], [1.272, 5.267, 21.123], [1.294, 6.361, 24.705], [1.287, 10.24, 23.228], [8.331, 7.789, 21.017], [3.043, 6.404, 22.749], [3.037, 9.128, 22.946], [10.038, 6.4, 22.752], [8.29, 6.36, 24.707], [6.565, 2.757, 18.946], [6.534, 1.4, 20.597], [6.536, 1.151, 22.743], [4.79, 8.798, 24.755], [6.539, 7.652, 24.333], [4.798, 4.339, 17.315], [8.739, 3.934, 17.073], [10.039, 7.656, 24.331], [4.882, 5.226, 21.079], [1.426, 7.772, 20.406], [6.536, 2.403, 24.326], [8.29, 4.99, 23.234], [4.788, 6.357, 24.711], [3.07, 2.648, 19.055], [4.804, 2.46, 20.81], [3.365, 4.402, 15.637], [6.001, 6.299, 17.131], [1.524, 4.118, 17.272], [9.535, 7.395, 12.429], [1.114, 10.435, 17.052], [0.412, 6.037, 17.089], [3.322, 6.598, 10.999], [5.308, 7.13, 9.762], [1.872, 6.146, 15.489], [1.426, 1.986, 17.064], [4.556, 6.249, 15.427], [3.123, 7.908, 16.021], [9.205, 1.67, 17.229], [6.783, 7.898, 18.984], [3.091, 10.136, 19.119], [6.599, 5.276, 19.066], [8.556, 4.129, 14.73], [1.343, 0.248, 14.826], [6.055, 6.375, 13.765], [5.644, 8.459, 13.888], [0.685, 6.511, 13.78], [5.19, 0.532, 13.587], [6.479, 2.618, 16.691], [4.47, 2.966, 14.351]]}, "structure_after_r2SCAN": {"cell_angstrom": [10.5, 10.5, 30.0], "elements": "O Si O Si O O O O O O Si O Si O O O O Si O Si O O O Si O O Si O O O O Si Si Si O O Si O Si O O O O O O O Si Si Si O Si O Si Si O Si O O O O Si O Si Si O O O O O O Si O O Hf O O O O O O O Hf O O Hf O O Hf Hf Hf Hf O O O O O Hf O O O O O Hf O Hf Hf Hf O Hf O Hf Hf O O O Hf O Hf Hf O O O O Hf O O O O O O Hf O O Hf O O Hf O O Hf Hf O O O Y Y O O O Y O Ag O Ag O Y Ag O O O Y Ag Y O Ag O Ag O", "tags": "100011000101101101011011100110011111000111001110001001111000010000000100112112122211122211122211212112212121122112112112212212222112221121122211111111111111111111111111", "positions_angstrom": [[1.126, 3.238, 10.294], [8.499, 0.38, 6.462], [6.005, 5.307, 8.054], [9.253, 5.872, 6.997], [5.098, 5.089, 12.236], [6.979, 3.384, 9.838], [2.183, 1.842, 8.242], [8.112, 10.235, 7.905], [0.698, 2.908, 6.322], [7.032, 8.7, 9.308], [9.8, 2.844, 7.169], [4.122, 3.967, 18.896], [0.987, 1.962, 9.365], [5.594, 0.103, 7.435], [0.54, 4.383, 13.485], [6.283, 2.219, 12.06], [1.512, 9.627, 7.911], [5.064, 9.041, 13.36], [10.091, 1.973, 8.506], [8.434, 7.775, 9.49], [4.421, 4.277, 9.856], [7.318, 10.379, 5.45], [6.383, 0.826, 9.843], [3.829, 4.895, 11.296], [4.094, 8.937, 14.641], [7.854, 5.862, 6.164], [1.434, 7.113, 6.147], [0.08, 2.314, 12.428], [2.838, 8.617, 9.815], [1.994, 0.681, 5.882], [9.397, 4.352, 7.535], [10.284, 8.6, 11.72], [10.092, 1.034, 11.547], [0.902, 3.876, 11.878], [10.03, 10.083, 12.366], [4.029, 8.849, 12.048], [5.011, 2.874, 6.247], [5.503, 6.865, 5.946], [4.252, 7.87, 5.954], [8.136, 6.556, 10.566], [1.402, 8.26, 11.949], [0.696, 0.713, 10.385], [9.069, 6.907, 8.26], [4.816, 9.271, 5.238], [9.672, 8.601, 10.204], [2.588, 4.128, 11.995], [9.189, 5.902, 11.697], [2.5, 8.381, 8.303], [2.096, 2.129, 6.638], [8.59, 2.023, 6.439], [2.891, 8.007, 11.288], [5.71, 4.23, 5.666], [5.738, 3.947, 8.93], [6.143, 1.521, 13.546], [7.602, 1.864, 14.242], [7.116, 2.01, 10.719], [10.538, 5.204, 11.176], [1.685, 7.072, 7.767], [0.053, 6.23, 6.029], [9.991, 10.393, 6.156], [1.025, 9.971, 6.381], [8.327, 4.878, 12.566], [6.66, 10.376, 8.617], [6.28, 5.552, 6.453], [3.852, 8.416, 7.421], [5.303, 1.534, 5.365], [3.381, 3.003, 6.213], [5.571, 2.79, 7.791], [1.128, 8.597, 5.552], [8.618, 1.455, 10.982], [5.718, 0.02, 5.812], [2.946, 6.941, 5.462], [2.426, 1.263, 20.438], [9.39, 8.0, 19.172], [7.635, 7.915, 22.542], [9.364, 4.052, 20.602], [10.989, -1.238, 18.764], [7.633, 2.668, 22.543], [5.713, 6.491, 20.042], [9.386, 2.342, 24.354], [9.385, 7.594, 24.355], [5.883, 3.783, 22.837], [3.094, 6.301, 18.001], [2.352, 9.281, 20.609], [11.147, 0.178, 20.225], [11.134, 7.916, 22.538], [2.392, -0.1, 24.302], [9.384, 9.031, 22.828], [2.449, 2.697, 18.989], [4.157, 0.042, 20.192], [9.428, 2.807, 18.845], [11.137, -0.058, 22.347], [5.886, -0.1, 24.301], [4.131, 2.669, 22.544], [9.39, 1.348, 20.366], [11.156, 1.53, 18.609], [5.885, 9.03, 22.829], [5.953, 9.285, 20.676], [2.382, 2.34, 24.362], [10.911, 6.696, 18.481], [5.832, 7.386, 17.061], [7.634, 5.192, 22.352], [4.134, 6.446, 23.933], [11.237, 4.06, 18.838], [4.134, 1.193, 23.929], [5.851, 2.776, 18.928], [11.134, 1.196, 23.93], [8.111, 5.245, 15.196], [2.246, 8.055, 18.762], [2.38, 7.593, 24.356], [2.384, 3.781, 22.836], [11.122, 5.465, 20.294], [7.754, 9.295, 18.711], [4.137, -0.054, 22.341], [9.364, -1.182, 20.737], [3.97, 5.417, 20.236], [5.88, 2.34, 24.357], [7.636, 5.383, 20.261], [6.081, 8.09, 18.862], [11.137, 2.665, 22.543], [9.377, -0.097, 24.299], [2.36, 4.039, 20.722], [2.39, 5.153, 24.305], [2.383, 9.032, 22.828], [9.404, 6.606, 20.63], [4.139, 5.196, 22.349], [4.133, 7.921, 22.547], [11.134, 5.192, 22.352], [9.386, 5.152, 24.307], [7.697, 1.572, 18.504], [7.659, 0.219, 20.208], [7.632, -0.057, 22.343], [5.885, 7.59, 24.355], [7.635, 6.444, 23.934], [5.818, 3.329, 16.965], [9.813, 3.314, 16.67], [11.134, 6.448, 23.931], [5.966, 4.039, 20.681], [2.324, 6.621, 20.422], [7.632, 1.195, 23.927], [9.386, 3.782, 22.834], [5.884, 5.15, 24.311], [4.148, 1.393, 18.559], [5.903, 1.269, 20.359], [4.118, 3.65, 15.578], [6.896, 5.349, 16.893], [2.419, 3.017, 16.913], [9.595, 7.335, 12.504], [2.327, 8.698, 16.79], [1.179, 4.994, 16.898], [3.23, 6.445, 11.078], [5.796, 7.206, 10.891], [2.556, 5.54, 15.361], [3.018, 0.429, 16.766], [5.298, 5.474, 15.306], [3.921, 7.172, 16.032], [10.761, 1.162, 16.366], [7.827, 6.722, 18.641], [4.187, 8.98, 18.808], [7.659, 4.1, 18.699], [9.215, 3.586, 14.352], [1.769, -1.13, 14.75], [6.578, 5.804, 13.612], [6.154, 7.857, 13.215], [1.472, 6.45, 13.721], [5.883, -0.067, 13.259], [7.639, 1.501, 16.352], [4.898, 2.132, 14.329]]}, "run_times": ["melt and quench of 2 cells with the learned potential PET-MAD, 64 runs (168 atoms): 2,908 to 5,626 s each on 4 vCPUs (AMD EPYC, Intel Xeon).", "r²SCAN relaxation, 120 runs (168 atoms): 112 to 866 s each on 16 vCPUs (AMD EPYC, Intel Xeon).", "HSE06 single point, 4 runs (168 atoms): 666 to 1,757 s each on 16 vCPUs (AMD EPYC, Intel Xeon)."]}